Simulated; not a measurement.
{"material": "amorphous SiO₂/largely crystalline HfO₂ with an oxide layer of 50% Al and 50% Y", "family": "dipole layers between amorphous silica and largely crystalline hafnia", "design": {"dopant": "Y", "codopant": "Al", "share": 50}, "added_cations_1e14_per_cm2": {"Al": 3.63, "Y": 3.63}, "method": "Learned potentials made this structure. NEP89 quenched the two films, and PET-MAD relaxed them, and then, with every mass set to 25 u, melted the middle of the stack at 5000 K, held it at 3200 K for 4.5 ps, cooled it to 1400 K in 9 ps and then to 100 K, and relaxed it. r²SCAN at 500 eV (PAW, Γ point, dipole correction) then relaxed it for up to 12 steps, towards 0.12 eV/Å. Atoms tagged 0 stayed where the potentials put them, and those tagged 2 moved as one body. The undoped stacks' and crystalline oxides' values were calculated beforehand in the DFT code, with the same PAW files. A threshold shift is the vacuum step of a blank, which is the same stack with a layer of HfO₂, less this stack's.", "check_against_measurements": "This method missed its check: for six elements, differences between mean shifts were 0.32 V off, where 0.25 was allowed and predicting no change gives 0.44. That supports a large change's direction, and not its size. The other quantities are unchecked. Measured with Al alone, in other stacks: +40 mV for each 10¹⁴/cm² (Suarez-Segovia et al., IEEE Electron Device Letters), and +0.12 V for 0.56 nm of its oxide (Zheng et al., IEEE Transactions on Electron Devices, 2022). Measured with Y alone, in other stacks: −0.14 V for 0.1 nm of its oxide, and −0.22 V for 0.7 nm (Zheng et al., IEEE Transactions on Electron Devices, 2022).", "limits": "There is no silicon channel, gate metal or fixed charge, and the layer was put at the interface by hand. The potentials have no explicit long-range electrostatics. PET-MAD's energies favour large dipoles more than r²SCAN's do, so it probably exaggerates differences between layers. The slab's free faces can set its gap. The melt's height is fixed by an assumed volume for each oxide, which the added thickness mostly repeats.", "note": "This is one small glass. Its step scatters from glass to glass by 0.6 to 1.2 V, depending on the layer, so only the mean of many is a prediction. A state's shares are as the DFT code divides it among the atoms, and another division would give other shares.", "zero_of_the_shifts": "The blank only adds HfO₂ to HfO₂, which should shift nothing, yet its vacuum step lies 0.26 ± 0.05 V from that of the stack with no layer, for an unknown cause. So the zero of these shifts is unsure by about that much, and those from the blank were mostly more negative than the measured ones. This layer's mean shift is negative from the blank and positive from the stack with no layer, so the calculation doesn't show which way it moves a threshold.", "threshold_shift_of_all_cells_V": {"mean": -0.181, "standard_error": 0.07, "cells": 128, "mean_from_the_stack_with_no_layer": 0.084}, "r2SCAN": {"vacuum_step_hafnia_less_silica_eV": -2.351, "slab_gap_eV": 3.777, "highest_filled_state_shares": {"O": 0.96, "Si": 0.03, "Hf": 0.01, "Al": 0.0, "Y": 0.01}, "lowest_empty_state_shares": {"O": 0.4, "Si": 0.0, "Hf": 0.59, "Al": 0.0, "Y": 0.0}, "threshold_shift_V": 0.734, "largest_force_left_eV_per_angstrom": 0.114, "dopants": {"Al": {"effective_coordination_number": 3.98, "oxygen_bond_angstrom": 1.792, "share_of_its_oxygens_on_Si": 0.47, "share_of_its_oxygens_on_Hf": 0.47}, "Y": {"effective_coordination_number": 4.62, "oxygen_bond_angstrom": 2.244, "share_of_its_oxygens_on_Si": 0.47, "share_of_its_oxygens_on_Hf": 0.53}}, "Si_O_Si_bridges": 40, "oxygens_on_one_Si": 16, "O_O_bonds": 0}, "structure_from_the_learned_potentials": {"cell_angstrom": [10.5, 10.5, 29.0], "elements": "O O O O Si O Si O O O O O Si O O Si Si Si O Si Si O O O Si O Si O O Si O O O Si O O O O O Si Si O O Si O O O O O Si Si O O O O O O Si Si O Si O O O Si Si O O Si O O Si O O Hf Hf O O O O O O O O O Hf Hf O Hf O Hf Hf Hf Hf O O Hf O Hf O O O O O O O O Hf Hf O Hf Hf Hf O O O Hf O O O O O O Hf O Hf O O O O O O Hf Hf O O O Hf O O O O Hf Hf O O O Al O O Y Y O Al O O Al Y Y O O O Al O", "tags": "10110000110111101011100100001110110111110001000101110100000011100101001011211212112221121211122221221211121222221122222121121111121221211112221211111111111111111111", "positions_angstrom": [[2.56, 7.492, 10.64], [8.443, 6.073, 7.874], [6.468, 4.67, 12.158], [2.31, 8.756, 14.707], [9.724, 2.888, 8.356], [2.887, 0.908, 8.06], [4.263, 3.494, 7.028], [10.034, 6.24, 5.864], [0.965, 9.358, 10.007], [9.311, 0.377, 11.526], [4.219, 4.968, 6.361], [8.756, 6.283, 10.533], [3.513, 1.735, 9.308], [2.689, 4.922, 10.213], [8.822, 6.025, 13.147], [7.697, 0.242, 5.886], [8.768, 9.997, 15.407], [8.454, 5.959, 6.241], [7.162, 2.019, 11.19], [3.095, 3.63, 11.139], [2.835, 9.92, 13.757], [3.634, 6.554, 8.223], [2.22, 6.694, 6.059], [8.376, 0.823, 16.306], [1.938, 1.7, 6.974], [7.77, 4.581, 5.651], [6.352, 8.117, 6.145], [4.83, 7.526, 6.001], [7.356, 4.293, 9.509], [1.794, 8.783, 11.272], [4.45, 6.104, 13.209], [3.028, 2.708, 6.272], [8.921, 8.742, 9.006], [8.63, 5.266, 9.272], [8.655, 2.882, 7.168], [9.145, 1.817, 9.437], [4.422, 10.278, 13.854], [2.453, 2.281, 10.461], [0.605, 8.847, 12.405], [8.243, 0.996, 10.475], [7.491, 9.409, 8.528], [9.236, 10.458, 5.442], [0.541, 7.594, 7.959], [9.664, 9.625, 12.497], [6.641, 9.567, 5.413], [3.904, 3.24, 8.62], [10.012, 4.357, 8.99], [7.216, 10.285, 9.936], [6.643, 8.289, 7.728], [3.41, 6.316, 9.848], [5.526, 6.056, 12.042], [8.654, 8.476, 12.085], [7.672, 0.173, 7.52], [9.459, 10.242, 13.977], [0.144, 10.117, 7.727], [0.609, 8.67, 5.558], [5.844, 3.1, 6.857], [0.024, 8.908, 8.807], [0.727, 7.261, 6.359], [7.322, 1.73, 5.333], [8.252, 6.925, 11.963], [2.717, 3.928, 12.648], [4.881, 6.179, 10.54], [1.306, 0.767, 5.802], [0.179, 10.134, 6.096], [1.984, 1.789, 15.425], [0.671, 2.4, 7.775], [6.646, 7.199, 12.051], [3.73, 6.478, 6.625], [7.495, 7.1, 5.599], [2.88, 9.698, 12.078], [7.357, 3.101, 6.24], [7.227, 2.137, 18.859], [5.325, 8.87, 19.807], [7.426, 7.12, 23.239], [0.826, 3.712, 19.389], [1.564, 4.362, 17.564], [8.574, 1.87, 23.666], [5.124, 8.746, 16.37], [8.9, 3.621, 21.854], [7.299, 9.295, 15.305], [10.465, 8.8, 20.007], [3.324, 5.366, 23.664], [0.926, 3.617, 21.661], [0.887, 8.869, 23.619], [1.195, 0.298, 19.597], [9.039, 1.541, 18.101], [8.575, 8.868, 23.667], [6.022, 3.673, 19.518], [6.175, 3.622, 21.654], [3.529, 4.701, 14.343], [4.148, 8.705, 18.106], [1.05, 6.904, 19.578], [7.426, 3.62, 23.24], [3.33, 8.873, 23.663], [6.134, 8.871, 23.608], [4.766, 8.872, 22.133], [9.79, 3.4, 17.933], [10.018, 8.87, 22.144], [3.329, 1.87, 23.663], [8.082, 10.284, 19.053], [3.645, 3.62, 21.846], [6.436, 1.428, 13.823], [3.036, 5.844, 15.965], [2.708, 9.788, 18.968], [3.65, 7.12, 21.854], [2.224, 2.022, 19.093], [4.765, 1.872, 22.133], [7.429, 0.118, 23.24], [0.885, 1.871, 23.621], [10.017, 1.871, 22.146], [2.179, 3.618, 23.243], [6.246, 0.33, 19.537], [10.454, 0.047, 18.087], [8.898, 7.123, 21.848], [6.129, 5.371, 23.611], [2.179, 7.12, 23.244], [6.176, 7.118, 21.652], [0.928, 7.123, 21.66], [5.07, 3.726, 14.902], [3.649, 0.123, 21.847], [10.276, 5.375, 20.043], [4.994, 0.404, 17.934], [2.184, 0.119, 23.245], [2.074, 0.833, 14.112], [6.393, 6.785, 19.462], [8.797, 3.979, 15.148], [10.434, 7.161, 17.965], [4.94, 1.867, 20.057], [0.881, 5.374, 23.612], [7.448, 7.896, 17.991], [8.572, 5.373, 23.663], [4.763, 5.369, 22.135], [3.414, 5.345, 17.932], [6.133, 1.873, 23.607], [4.941, 5.369, 20.068], [7.349, 5.122, 19.21], [0.17, 3.847, 16.11], [10.225, 1.892, 19.988], [8.902, 0.12, 21.854], [0.928, 0.119, 21.664], [6.177, 0.119, 21.654], [9.304, 8.788, 18.214], [10.013, 5.373, 22.139], [2.307, 5.28, 19.677], [2.526, 7.366, 18.079], [4.493, 3.532, 18.082], [6.381, 3.583, 10.74], [3.254, 1.45, 16.413], [4.608, 0.786, 9.953], [5.587, 0.345, 15.555], [1.282, 7.441, 16.061], [4.713, 3.151, 11.17], [6.713, 7.86, 16.265], [7.392, 6.461, 15.551], [9.711, 8.92, 16.2], [8.824, 5.782, 14.866], [5.263, 0.784, 11.973], [6.962, 3.449, 14.025], [1.968, 3.4, 15.047], [0.023, 5.835, 15.419], [0.512, 1.803, 16.117], [3.752, 1.838, 18.133], [5.019, 6.762, 18.01]]}, "structure_after_r2SCAN": {"cell_angstrom": [10.5, 10.5, 29.0], "elements": "O O O O Si O Si O O O O O Si O O Si Si Si O Si Si O O O Si O Si O O Si O O O Si O O O O O Si Si O O Si O O O O O Si Si O O O O O O Si Si O Si O O O Si Si O O Si O O Si O O Hf Hf O O O O O O O O O Hf Hf O Hf O Hf Hf Hf Hf O O Hf O Hf O O O O O O O O Hf Hf O Hf Hf Hf O O O Hf O O O O O O Hf O Hf O O O O O O Hf Hf O O O Hf O O O O Hf Hf O O O Al O O Y Y O Al O O Al Y Y O O O Al O", "tags": "10110000110111101011100100001110110111110001000101110100000011100101001011211212112221121211122221221211121222221122222121121111121221211112221211111111111111111111", "positions_angstrom": [[2.64, 7.466, 10.617], [8.443, 6.073, 7.874], [6.562, 4.632, 12.109], [2.5, 8.634, 14.598], [9.724, 2.888, 8.356], [2.887, 0.908, 8.06], [4.263, 3.494, 7.028], [10.034, 6.24, 5.864], [1.014, 9.339, 9.975], [9.394, 0.311, 11.458], [4.219, 4.968, 6.361], [8.776, 6.283, 10.496], [3.536, 1.731, 9.29], [2.764, 4.908, 10.244], [8.966, 5.934, 13.072], [7.697, 0.242, 5.886], [8.981, 9.87, 15.322], [8.454, 5.959, 6.241], [7.25, 2.016, 11.194], [3.162, 3.593, 11.134], [3.003, 9.825, 13.671], [3.634, 6.554, 8.223], [2.22, 6.694, 6.059], [8.584, 0.668, 16.247], [1.938, 1.7, 6.974], [7.77, 4.581, 5.651], [6.352, 8.117, 6.145], [4.83, 7.526, 6.001], [7.372, 4.269, 9.466], [1.878, 8.757, 11.21], [4.535, 6.044, 13.156], [3.028, 2.708, 6.272], [8.922, 8.755, 9.023], [8.636, 5.258, 9.253], [8.655, 2.882, 7.168], [9.176, 1.798, 9.425], [4.594, 10.151, 13.743], [2.497, 2.255, 10.459], [0.711, 8.782, 12.357], [8.302, 0.972, 10.465], [7.491, 9.409, 8.528], [9.236, 10.458, 5.442], [0.541, 7.594, 7.959], [9.782, 9.575, 12.437], [6.641, 9.567, 5.413], [3.904, 3.24, 8.62], [10.012, 4.357, 8.99], [7.22, 10.284, 9.955], [6.643, 8.289, 7.728], [3.482, 6.29, 9.839], [5.624, 6.013, 12.002], [8.75, 8.425, 12.103], [7.672, 0.173, 7.52], [9.644, 10.221, 13.909], [0.144, 10.117, 7.727], [0.609, 8.67, 5.558], [5.844, 3.1, 6.857], [0.024, 8.908, 8.807], [0.727, 7.261, 6.359], [7.322, 1.73, 5.333], [8.338, 6.878, 11.952], [2.786, 3.861, 12.647], [4.976, 6.17, 10.501], [1.306, 0.767, 5.802], [0.179, 10.134, 6.096], [2.192, 1.647, 15.407], [0.671, 2.4, 7.775], [6.735, 7.162, 12.085], [3.73, 6.478, 6.625], [7.495, 7.1, 5.599], [2.976, 9.679, 11.991], [7.357, 3.101, 6.24], [7.547, 1.98, 18.766], [5.623, 8.721, 19.706], [7.774, 6.964, 23.121], [1.127, 3.562, 19.278], [1.815, 4.276, 17.48], [8.922, 1.714, 23.549], [5.368, 8.579, 16.256], [9.248, 3.466, 21.736], [7.533, 9.138, 15.194], [10.782, 8.645, 19.896], [3.672, 5.211, 23.546], [1.274, 3.462, 21.543], [1.235, 8.714, 23.501], [1.495, 0.144, 19.473], [9.358, 1.397, 17.979], [8.923, 8.712, 23.549], [6.336, 3.515, 19.385], [6.523, 3.466, 21.536], [3.742, 4.569, 14.27], [4.448, 8.552, 18.006], [1.351, 6.747, 19.46], [7.774, 3.464, 23.122], [3.678, 8.718, 23.545], [6.482, 8.716, 23.49], [5.114, 8.716, 22.016], [10.056, 3.276, 17.85], [10.366, 8.715, 22.027], [3.677, 1.715, 23.545], [8.414, 10.138, 18.972], [3.994, 3.464, 21.728], [6.636, 1.276, 13.738], [3.301, 5.719, 15.894], [3.028, 9.68, 18.839], [3.998, 6.965, 21.736], [2.527, 1.885, 19.008], [5.113, 1.716, 22.015], [7.777, -0.037, 23.122], [1.233, 1.716, 23.504], [10.365, 1.715, 22.028], [2.527, 3.463, 23.126], [6.571, 0.176, 19.414], [10.764, -0.119, 17.965], [9.246, 6.968, 21.73], [6.477, 5.215, 23.493], [2.527, 6.964, 23.126], [6.524, 6.963, 21.534], [1.276, 6.967, 21.542], [5.295, 3.579, 14.75], [3.997, -0.033, 21.729], [10.586, 5.228, 19.935], [5.318, 0.264, 17.811], [2.532, -0.036, 23.127], [2.253, 0.724, 14.075], [6.702, 6.623, 19.335], [9.039, 3.834, 15.032], [10.737, 7.028, 17.85], [5.252, 1.708, 19.939], [1.23, 5.219, 23.494], [7.718, 7.782, 17.882], [8.92, 5.217, 23.545], [5.111, 5.214, 22.018], [3.708, 5.193, 17.842], [6.481, 1.717, 23.489], [5.266, 5.21, 19.953], [7.644, 4.967, 19.037], [0.398, 3.738, 16.027], [10.54, 1.734, 19.876], [9.25, -0.036, 21.736], [1.276, -0.037, 21.546], [6.525, -0.036, 21.536], [9.599, 8.641, 18.094], [10.361, 5.218, 22.021], [2.625, 5.121, 19.592], [2.836, 7.218, 18.014], [4.785, 3.37, 17.969], [6.428, 3.554, 10.703], [3.468, 1.273, 16.368], [4.657, 0.785, 9.898], [5.812, 0.182, 15.425], [1.576, 7.266, 15.958], [4.776, 3.124, 11.139], [6.958, 7.708, 16.16], [7.643, 6.298, 15.499], [9.942, 8.791, 16.086], [9.053, 5.634, 14.774], [5.401, 0.666, 11.863], [7.197, 3.3, 13.88], [2.216, 3.254, 15.045], [0.253, 5.709, 15.316], [0.711, 1.678, 16.083], [4.053, 1.67, 18.051], [5.319, 6.607, 17.902]]}, "run_times": ["melt and quench of 2 cells with the learned potential PET-MAD, 64 runs (164 atoms): 1,967 to 5,320 s each on 4 vCPUs (AMD EPYC, Intel Xeon).", "r²SCAN relaxation, 128 runs (164 atoms): 101 to 835 s each on 16 vCPUs (AMD EPYC, Intel Xeon).", "HSE06 single point, 4 runs (164 atoms): 487 to 615 s each on 16 vCPUs (AMD EPYC)."]}